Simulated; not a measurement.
{"formula": "K3Na2InO4", "space_group": "P2_1/c", "property": "elastic stiffness", "method": {"name": "r²SCAN, from the stresses under strains of about 1% with the atoms relaxed, at 0 K", "program": "dft", "known_error": "In our tests of r²SCAN on semiconductors and insulators without moments, the bulk modulus was typically 6% from the measured one (167 crystals), and the shear modulus 4%, mostly too high (57)."}, "notes": ["The constants are the independent ones, in Voigt's notation, with x along a and y in the plane of a and b.", "The first three moduli are a polycrystal's, as Hill's means of Reuss's and Voigt's bounds, and they give the sound speeds and the Debye temperature. The hydrostatic bulk modulus is a single crystal's, in the limit of zero pressure. The minimum conductivity is Cahill's estimate of what vibrations alone would carry in the same solid fully disordered, at high temperature, and isn't the crystal's.", "An elastically stable crystal can still have unstable vibrations.", "The remaining notes are on the crystal's structure and ground state.", "The gap in r²SCAN is typically 20 to 30% too narrow, by our tests."], "structure": {"cell": {"a": 7.277, "b": 9.657, "c": 12.321, "beta": 125.39}, "sites": [["K", "4e", 0.0448, 0.2349, 0.1571], ["K", "4e", 0.2735, 0.0094, 0.5115], ["K", "4e", 0.4503, 0.6742, 0.6174], ["Na", "4e", 0.189, 0.5736, 0.7259], ["Na", "4e", 0.2471, 0.162, 0.9919], ["In", "4e", 0.2948, 0.6284, 0.2709], ["O", "4e", 0.0721, 0.7148, 0.0838], ["O", "4e", 0.1481, 0.0303, 0.8076], ["O", "4e", 0.4013, 0.7116, 0.9109], ["O", "4e", 0.4103, 0.0777, 0.2114]], "relaxed_in": "r²SCAN", "starting_structure": "a calculated one from the Materials Project"}, "values": {"bulk_modulus_GPa": 45.2, "shear_modulus_GPa": 19.7, "young_modulus_GPa": 51.5, "poisson_ratio": 0.31, "elastically_stable": true, "elastic_constants_GPa": {"C11": 84.7, "C12": 31.8, "C13": 37.4, "C22": 75.4, "C23": 29.5, "C33": 56.9, "C44": 13.9, "C55": 24.9, "C66": 23.8, "C15": 3.7, "C25": -0.5, "C35": 3.1, "C46": -0.1}, "density_g_per_cm3": 3.22, "hydrostatic_bulk_modulus_GPa": 44.4, "bulk_modulus_bounds_GPa": [44.4, 46.0], "shear_modulus_bounds_GPa": [18.9, 20.4], "universal_anisotropy_index": 0.43, "bulk_over_shear_modulus": 2.3, "young_moduli_along_x_y_z_GPa": [57.4, 57.3, 36.5], "linear_compressibilities_along_x_y_z_per_TPa": [4.3, 7.06, 11.2], "longitudinal_sound_speed_km_per_s": 4.71, "transverse_sound_speed_km_per_s": 2.47, "mean_sound_speed_km_per_s": 2.76, "debye_temperature_K": 316, "minimum_lattice_thermal_conductivity_W_per_m_K": 0.79}, "ground_state": {"method": "r²SCAN", "program": "dft", "energy_above_hull_meV_per_atom": 0, "magnetic_order": "none"}, "run_times": {"this_property": ["r²SCAN relaxation in a fixed cell for the elastic constants, 9 runs (40 atoms, 36 k-points): from 18 s (1 step) to 2.1 min (5 steps) on 16 vCPUs, summing to 10 min."]}}